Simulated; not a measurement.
{"material": "amorphous Al₄₂P₂₆Si₂₃Ti₉ oxide", "family": "silicate glasses and oxynitrides", "design": {"base": "Al", "second": "P", "second_percent": 26, "third": "Ti", "third_percent": 9, "fourth": "Si", "fourth_percent": 23, "nitrogen": 0}, "nominal_atomic_percent": {"Al": 14.38, "O": 65.75, "P": 8.9, "Si": 7.88, "Ti": 3.08}, "method": "One cell of this glass, which learned potentials quenched from the melt and DFT then relaxed. One cell's values scatter about the glass's. Springs kept the hot anions from pairing. So fast a quench leaves more disorder than a real glass has, and the composition may really crystallise or unmix. VASP then calculated the cells in r²SCAN+rVV10 at one k-point, without spin. A cell counts as relaxed if no force is over 0.15 eV/Å. A learned potential proposes how the ions follow a strain or a field, and directions in which it slides are pinned. That can leave one cell's modulus a fifth too high. The moduli are Voigt's averages, an upper bound. Neighbours are counted within 1.32 times the cation's usual distance to its three nearest anions, and their means are over the cations. The mean bond length averages each kind of bond's median. The formation energy is from the elements' crystals and molecules, whose runs had their own cutoff and k-meshes, with no correction. The electrons' responses are plain r²SCAN's. The spectrum is of independent electrons on a finer mesh, with the empty bands raised by HSE06's shift. Tauc's line is fitted where α is 30,000 to 100,000 per cm, and no gap is given where it ends well below the cells' lowest transitions. The index is at 633 nm, from ε∞ in a finite field, with that spectrum's dispersion.", "check_against_measurements": {"summary": "Against measurements on dense films and bulk glasses of oxides and oxynitrides, this method's mean error, and its root-mean-square error in a change, were: density 1% low and 5% (45 cases); Young's modulus 18% low and 21% (29 cases); index 1% high and 3% (34 cases); dielectric constant κ 3% low and 37% (76 cases); Tauc gap 13% low and 23% (31 cases, and 1 with no value). Over amorphous materials of all sorts, they were 1% high and 2% for 50 bond lengths, and 1% high and 13% for 53 coordination numbers. No formation energy or thermal conductivity was compared.", "properties": {"density": {"bar": "met", "least_change_taken_as_resolved": "12%"}, "Young's modulus": {"bar": "missed, with an error in a change of 21% (23% among films), against a bar of 11% and 64% for predicting no change", "least_change_taken_as_resolved": "26%"}, "refractive index": {"bar": "missed, with an error in a change of 4.1% among films, against a bar of 3.5% and 19% for predicting no change", "least_change_taken_as_resolved": "7%"}, "dielectric constant κ": {"bar": "missed, with an error in a change of 37% (45% among films), against a bar of 15% and 90% for predicting no change", "least_change_taken_as_resolved": "57%"}, "Tauc gap": {"bar": "missed, with an error in a change of 23%, against a bar of 9% and 39% for predicting no change", "least_change_taken_as_resolved": "26%"}, "mean bond length": {"bar": "missed, with an error in a change of 2.7% among films, against a bar of 2% and 22% for predicting no change", "least_change_taken_as_resolved": "4%"}, "mean coordination number": {"bar": "missed, with an error in a change of 13% (15% among films), against a bar of 10% and 69% for predicting no change", "least_change_taken_as_resolved": "17%"}}}, "atoms_in_the_cell": {"Al": 15, "O": 67, "P": 9, "Si": 8, "Ti": 3}, "density_g_per_cm3": 2.555, "youngs_modulus_gpa": 73.336, "mean_coordination": 4.057, "mean_bond_length_angstrom": 1.684, "formation_energy_ev_per_atom": -2.933, "static_dielectric_constant": 5.303, "refractive_index": 1.578, "tauc_gap_ev": 4.859, "bulk_modulus_gpa": 50.595, "shear_modulus_gpa": 29.138, "electronic_dielectric_constant": 2.448, "hse06_gap_between_levels_at_gamma_ev": 4.16, "failures": [], "structure_from_the_learned_potential": {"cubic_cell_side_angstrom": 11.104, "positions_angstrom": {"Al": [[7.076, 2.243, 2.119], [8.657, 10.033, 8.667], [1.228, 1.128, 1.063], [4.555, 11.038, 6.181], [2.152, 8.738, 10.235], [3.885, 6.959, 8.592], [7.107, 0.221, 4.393], [0.126, 7.557, 4.287], [1.202, 3.921, 1.634], [10.69, 4.319, 5.194], [5.31, 3.067, 4.025], [4.861, 9.888, 3.125], [9.692, 9.84, 3.289], [2.352, 1.75, 4.71], [5.506, 4.898, 1.285]], "O": [[8.684, 6.633, 1.465], [5.582, 6.106, 2.608], [10.113, 10.083, 1.581], [4.028, 5.357, 0.534], [7.182, 2.504, 7.133], [2.012, 3.061, 7.71], [3.374, 1.007, 8.651], [1.646, 10.685, 1.808], [2.508, 1.456, 11.066], [4.461, 6.487, 7.042], [2.511, 7.745, 5.867], [8.8, 2.534, 1.932], [10.248, 10.29, 5.068], [10.141, 5.908, 4.565], [5.008, 11.002, 1.79], [10.919, 1.48, 0.011], [3.121, 5.596, 9.366], [9.822, 9.655, 7.47], [10.876, 8.013, 5.951], [1.294, 4.413, 4.783], [3.45, 5.55, 4.72], [9.752, 8.052, 3.403], [1.227, 2.33, 2.274], [6.646, 4.561, 11.092], [9.478, 10.644, 10.115], [5.822, 0.399, 7.325], [1.623, 4.766, 0.116], [3.496, 1.356, 6.2], [7.005, 1.006, 0.857], [5.778, 3.477, 2.277], [1.088, 9.889, 6.774], [8.826, 5.957, 10.119], [5.846, 3.993, 5.466], [3.761, 9.712, 6.866], [6.255, 9.881, 11.017], [7.046, 7.48, 10.987], [6.629, 1.791, 3.778], [7.334, 8.969, 8.821], [9.434, 8.237, 10.81], [2.396, 7.201, 11.099], [10.905, 1.675, 8.268], [5.939, 8.568, 2.694], [1.471, 6.658, 3.658], [4.978, 7.899, 9.535], [2.43, 8.155, 8.472], [0.904, 1.903, 5.707], [3.673, 2.616, 4.012], [8.079, 0.597, 8.406], [5.005, 0.877, 10.581], [6.74, 4.73, 8.112], [7.273, 7.033, 4.186], [8.089, 10.454, 3.355], [10.587, 4.371, 1.937], [8.354, 4.657, 3.032], [0.599, 9.366, 10.566], [10.657, 3.855, 6.843], [3.249, 10.059, 10.34], [3.261, 9.227, 3.06], [9.974, 3.148, 4.082], [5.41, 10.644, 4.646], [4.944, 7.559, 4.661], [2.278, 0.055, 4.185], [2.468, 4.72, 2.586], [0.831, 9.162, 3.586], [7.875, 0.413, 5.954], [8.732, 3.0, 9.814], [4.661, 3.192, 7.725]], "P": [[5.925, 7.278, 3.486], [8.528, 7.051, 0.034], [2.14, 5.321, 3.917], [5.82, 0.122, 0.525], [9.487, 3.637, 2.724], [7.22, 0.981, 7.194], [1.977, 10.069, 3.154], [10.731, 9.502, 6.266], [2.768, 5.714, 10.858]], "Si": [[0.541, 2.6, 7.117], [10.276, 9.641, 0.08], [3.842, 6.837, 5.636], [6.322, 8.58, 9.984], [6.031, 3.729, 7.036], [2.402, 8.928, 7.001], [3.413, 0.531, 10.179], [3.376, 2.221, 7.607]], "Ti": [[9.866, 1.522, 9.744], [8.812, 6.45, 3.37], [7.703, 4.465, 9.69]]}}, "structure_relaxed_by_dft": {"cubic_cell_side_angstrom": 11.134, "positions_angstrom": {"Al": [[7.088, 2.269, 2.118], [8.696, 10.051, 8.681], [1.225, 1.149, 1.05], [4.582, 11.059, 6.199], [2.157, 8.758, 10.257], [3.914, 6.995, 8.616], [7.129, 0.234, 4.396], [0.142, 7.589, 4.272], [1.183, 3.972, 1.618], [10.725, 4.335, 5.194], [5.312, 3.063, 4.04], [4.88, 9.926, 3.128], [9.71, 9.875, 3.29], [2.395, 1.727, 4.766], [5.515, 4.915, 1.306]], "O": [[8.69, 6.655, 1.484], [5.597, 6.13, 2.618], [10.136, 10.108, 1.583], [4.042, 5.391, 0.554], [7.163, 2.485, 7.197], [2.005, 3.04, 7.742], [3.378, 0.984, 8.678], [1.634, 10.751, 1.836], [2.528, 1.443, 11.103], [4.47, 6.507, 7.06], [2.517, 7.76, 5.88], [8.806, 2.584, 1.932], [10.281, 10.305, 5.073], [10.187, 5.932, 4.556], [5.042, 11.023, 1.785], [10.948, 1.458, 11.115], [3.167, 5.628, 9.403], [9.84, 9.667, 7.466], [10.899, 8.029, 5.939], [1.298, 4.433, 4.793], [3.452, 5.558, 4.73], [9.788, 8.087, 3.403], [1.182, 2.376, 2.224], [6.664, 4.571, 0.006], [9.509, 10.652, 10.132], [5.852, 0.359, 7.345], [1.647, 4.806, 0.11], [3.536, 1.359, 6.231], [7.017, 1.029, 0.853], [5.784, 3.494, 2.297], [1.075, 9.89, 6.792], [8.837, 5.965, 10.173], [5.832, 3.954, 5.508], [3.754, 9.745, 6.861], [6.296, 9.921, 11.046], [7.074, 7.509, 11.023], [6.641, 1.796, 3.775], [7.376, 8.986, 8.855], [9.465, 8.243, 10.858], [2.42, 7.23, 11.121], [10.908, 1.658, 8.269], [5.938, 8.592, 2.705], [1.485, 6.674, 3.67], [5.003, 7.938, 9.562], [2.451, 8.184, 8.494], [0.927, 1.89, 5.724], [3.672, 2.61, 4.018], [8.108, 0.579, 8.415], [5.021, 0.857, 10.605], [6.757, 4.728, 8.154], [7.288, 7.068, 4.184], [8.109, 10.485, 3.368], [10.595, 4.42, 1.934], [8.37, 4.69, 3.062], [0.602, 9.377, 10.602], [10.694, 3.852, 6.839], [3.261, 10.073, 10.378], [3.275, 9.284, 3.048], [10.011, 3.176, 4.069], [5.431, 10.684, 4.654], [4.951, 7.563, 4.665], [2.288, 0.05, 4.21], [2.457, 4.735, 2.593], [0.859, 9.187, 3.592], [7.889, 0.447, 5.957], [8.739, 2.988, 9.842], [4.66, 3.19, 7.791]], "P": [[5.935, 7.302, 3.492], [8.548, 7.067, 0.052], [2.143, 5.333, 3.926], [5.848, 0.125, 0.522], [9.503, 3.68, 2.726], [7.237, 0.97, 7.216], [1.986, 10.114, 3.163], [10.753, 9.51, 6.27], [2.8, 5.746, 10.889]], "Si": [[0.534, 2.588, 7.129], [10.302, 9.658, 0.079], [3.849, 6.847, 5.648], [6.354, 8.612, 10.018], [6.03, 3.721, 7.087], [2.404, 8.945, 7.014], [3.427, 0.515, 10.209], [3.381, 2.213, 7.65]], "Ti": [[9.88, 1.511, 9.754], [8.844, 6.487, 3.388], [7.724, 4.467, 9.736]]}}, "run_times": ["melt and quench on the learned potential PET-MAD-S 1.6 (with VASP's single points, to correct its pressure), 6 runs (97 to 102 atoms): 6,925 to 13,393 s each on 4 vCPUs (AMD EPYC).", "r²SCAN+rVV10 relaxation in VASP, 6 runs (97 to 102 atoms): 219 to 896 s each on 16 vCPUs (AMD EPYC, Intel Xeon).", "r²SCAN response to a field in VASP, 4 runs (97 to 102 atoms): 1,558 to 2,461 s each on 16 vCPUs (AMD EPYC).", "r²SCAN+rVV10 force constants in VASP, 4 runs (97 to 102 atoms): 717 to 1,235 s each on 16 vCPUs (AMD EPYC).", "r²SCAN+rVV10 elastic constants in VASP, with no result: 1,536 s on 16 vCPUs (AMD EPYC).", "HSE06 levels in VASP, 4 runs (97 to 102 atoms): 149 to 427 s each on 16 vCPUs (AMD EPYC).", "r²SCAN optical spectrum in VASP, 4 runs (97 to 102 atoms): 463 to 826 s each on 16 vCPUs (AMD EPYC).", "r²SCAN response to a field in VASP (again, by damped steps, as the Born charges had missed their sum rule), 3 runs (97 to 102 atoms): 1,203 to 2,572 s each on 16 vCPUs (AMD EPYC, Intel Xeon).", "r²SCAN+rVV10 elastic constants in VASP, 5 runs (97 to 102 atoms): 940 to 2,083 s each on 16 vCPUs (AMD EPYC, Intel Xeon)."]}